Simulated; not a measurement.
{"formula": "La2RuGe", "space_group": "P2_1/m", "property": "Bader charges", "method": {"name": "r²SCAN, with Bader's analysis of the density", "program": "our DFT code", "known_error": "In our tests on over 100 crystals, our DFT code's and VASP's mean charges of an element differed by 0.01 e in the median, and by about 0.3 e at most, in perchlorates, where our DFT code's match a calculation with all the electrons."}, "notes": ["A Bader charge is not an oxidation state: in a salt it's usually smaller, and in an alloy it also counts how the atoms share the space.", "Our own script averages the atoms' charges, and gives any maximum of the density on a bond between two like atoms of a non-metal or metalloid to those atoms.", "Electrons between the atoms, as in an electride, count as an atom's unless the density has a maximum there."], "values": {"mean_charges_e": {"La": 1.2, "Ru": -1.36, "Ge": -1.05}, "mean_basin_volumes_Å3": {"La": 24.6, "Ru": 26.3, "Ge": 26.8}}, "structure": {"cell": {"a": 6.245, "b": 3.885, "c": 8.983, "beta": 110.06}, "sites": [["La", "2e", 0.1937, 0.25, 0.411], ["La", "2e", 0.72, 0.25, 0.9488], ["Ru", "2e", 0.1134, 0.25, 0.7844], ["Ge", "2e", 0.6604, 0.25, 0.2851]], "relaxed_in": "r²SCAN", "starting_structure": "a calculated one from the Alexandria database"}, "ground_state": {"method": "r²SCAN", "program": "our DFT code", "energy_above_hull_meV_per_atom": 97, "magnetic_order": "none"}, "run_times": {"this_property": ["Our DFT code, r²SCAN single point with Bader charges (8 atoms, 432 k-points): 12 s on 16 vCPUs (AMD EPYC)."]}}